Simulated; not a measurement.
{"series": "A free film of a compound in the phase polar orthorhombic (Pca2₁) with (111) faces, 3 layers of cations thick, at its crystal's own lattice, bare", "what_changes": "the compound", "about": "These values are gathered from the members' own records, and the series may have further members that aren't given here. A pair of members is compared in the methods that have both. The methods disagree on it if two put it in opposite orders, each by more than any stated margin, and it's otherwise too close to tell if one is within that margin. Signs are counted likewise. A percentage is null where the mean size is within the margin. Agreement between methods doesn't show that they're right.", "quantities": [{"quantity": "the film's energy over the compound's usual crystal, in meV per cation", "methods_and_checks": ["Single points, in VASP unless another code is named, on r²SCAN+rVV10 structures that the learned potential PET-MAD searched, at 0 K with static nuclei. One-shot HSE06 is HSE06's energy and levels on r²SCAN+rVV10's orbitals, without self-consistency. r²SCAN+rVV10's bare surface energies, as means over Wulff shapes, against 17 measured on oxides, nearly all by calorimetry on powders: 28% off on average (our mark is 25%), and 7 are too large in size; the changes between them are 79% off (mark 50%), and 37 of 49 go the right way. This missed our marks. The measurements disagree too: monoclinic ZrO2 has 3.45 J/m² by its heat of solution (Radha et al., 2009), and 1.93 by that of adsorbing water (Drazin and Castro, 2015). r²SCAN+rVV10's shifts of the outer atoms, against 18 from diffraction on TiO2, Al2O3, MgO and ZnO: 64% off on average (our mark is 40%), and 12 are too large in size; 16 of 18 have the right sign. This missed our marks. A search with twice the effort, from another seed, found a lower form, by over 0.02 J/m², in 0 of 40 bare films that keep their phase. The largest gain was 0.00 J/m², or 0% of their mean surface energy. The records give the forms so found, but a film with no such start may have missed as much."], "members": [{"member": "HfO2", "note": "Its faces have over 11 μC/cm² of uncancelled charge.", "r²SCAN+rVV10": 829.4, "r²SCAN": 728.6, "PBEsol": 688.7, "LDA": 790.7, "one-shot HSE06": 674.5, "HSE06": 672.8}, {"member": "ZrO2", "note": "Its faces have over 11 μC/cm² of uncancelled charge.", "r²SCAN+rVV10": 758.9, "r²SCAN": 665.1, "PBEsol": 638.9, "LDA": 735.6, "one-shot HSE06": 630.1, "HSE06": 629.7}, {"member": "Hf0.5Zr0.5O2", "note": "Its faces have over 11 μC/cm² of uncancelled charge.", "r²SCAN+rVV10": 790.8, "r²SCAN": 693.7, "PBEsol": 661.3, "LDA": 759.4, "one-shot HSE06": 650.3, "HSE06": 649.1}], "agreement": {"margin": 3.0, "all methods": {"on_each_member's_sign": {"agree": 3, "disagree": 0}, "on_each_pair's_order": {"agree": 3, "disagree": 0}}, "r²SCAN against r²SCAN+rVV10": {"on_each_member's_sign": {"agree": 3, "disagree": 0}, "on_each_pair's_order": {"agree": 3, "disagree": 0}, "mean_difference": -97.2, "mean_absolute_difference_as_percent_of_the_mean_size": 12.3, "mean_absolute_difference_in_changes_between_members_as_percent_of_their_mean_size": 9.9}, "PBEsol against r²SCAN+rVV10": {"on_each_member's_sign": {"agree": 3, "disagree": 0}, "on_each_pair's_order": {"agree": 3, "disagree": 0}, "mean_difference": -130.0, "mean_absolute_difference_as_percent_of_the_mean_size": 16.4, "mean_absolute_difference_in_changes_between_members_as_percent_of_their_mean_size": 29.4}, "LDA against r²SCAN+rVV10": {"on_each_member's_sign": {"agree": 3, "disagree": 0}, "on_each_pair's_order": {"agree": 3, "disagree": 0}, "mean_difference": -31.1, "mean_absolute_difference_as_percent_of_the_mean_size": 3.9, "mean_absolute_difference_in_changes_between_members_as_percent_of_their_mean_size": 21.8}, "one-shot HSE06 against r²SCAN+rVV10": {"on_each_member's_sign": {"agree": 3, "disagree": 0}, "on_each_pair's_order": {"agree": 3, "disagree": 0}, "mean_difference": -141.0, "mean_absolute_difference_as_percent_of_the_mean_size": 17.8, "mean_absolute_difference_in_changes_between_members_as_percent_of_their_mean_size": 37.0}, "HSE06 against r²SCAN+rVV10": {"on_each_member's_sign": {"agree": 3, "disagree": 0}, "on_each_pair's_order": {"agree": 3, "disagree": 0}, "mean_difference": -142.0, "mean_absolute_difference_as_percent_of_the_mean_size": 18.0, "mean_absolute_difference_in_changes_between_members_as_percent_of_their_mean_size": 38.9}}}, {"quantity": "the film's gap, in eV", "methods_and_checks": ["Single points, in VASP unless another code is named, on r²SCAN+rVV10 structures that the learned potential PET-MAD searched, at 0 K with static nuclei. One-shot HSE06 is HSE06's energy and levels on r²SCAN+rVV10's orbitals, without self-consistency. The crystals' ionisation energies in HSE06, one-shot or self-consistent, against 9 from photoemission on oxides and GaN: 7% off on average (our mark is 10%), and 3 are too large in size; the changes between them are 71% off (mark 50%), and 24 of 27 go the right way. This missed our marks. A search with twice the effort, from another seed, found a lower form, by over 0.02 J/m², in 0 of 40 bare films that keep their phase. The largest gain was 0.00 J/m², or 0% of their mean surface energy. The records give the forms so found, but a film with no such start may have missed as much. One-shot gaps are wider than self-consistent ones by 10% in TiO2, 32% in CeO2, and within 5% of them in our other compounds that had both."], "members": [{"member": "HfO2", "note": "Its faces have over 11 μC/cm² of uncancelled charge.", "r²SCAN+rVV10": 3.84, "one-shot HSE06": 5.01, "HSE06": 4.82}, {"member": "ZrO2", "note": "Its faces have over 11 μC/cm² of uncancelled charge.", "r²SCAN+rVV10": 3.71, "one-shot HSE06": 4.9, "HSE06": 4.75}, {"member": "Hf0.5Zr0.5O2", "note": "Its faces have over 11 μC/cm² of uncancelled charge.", "r²SCAN+rVV10": 3.79, "one-shot HSE06": 5.0, "HSE06": 4.84}], "agreement": {"margin": 0.05, "all methods": {"on_each_member's_sign": {"agree": 3, "disagree": 0}, "on_each_pair's_order": {"agree": 2, "disagree": 0, "too_close_to_tell": 1}}, "one-shot HSE06 against r²SCAN+rVV10": {"on_each_member's_sign": {"agree": 3, "disagree": 0}, "on_each_pair's_order": {"agree": 2, "disagree": 0, "too_close_to_tell": 1}, "mean_difference": 1.19, "mean_absolute_difference_as_percent_of_the_mean_size": 31.5, "mean_absolute_difference_in_changes_between_members_as_percent_of_their_mean_size": 30.8}, "HSE06 against r²SCAN+rVV10": {"on_each_member's_sign": {"agree": 3, "disagree": 0}, "on_each_pair's_order": {"agree": 2, "disagree": 0, "too_close_to_tell": 1}, "mean_difference": 1.02, "mean_absolute_difference_as_percent_of_the_mean_size": 27.1, "mean_absolute_difference_in_changes_between_members_as_percent_of_their_mean_size": 53.8}}}, {"quantity": "the vacuum's level beside the polarisation's negative face, over that beside its positive one, in eV", "methods_and_checks": ["Single points, in VASP unless another code is named, on r²SCAN+rVV10 structures that the learned potential PET-MAD searched, at 0 K with static nuclei. One-shot HSE06 is HSE06's energy and levels on r²SCAN+rVV10's orbitals, without self-consistency. It hasn't been checked against measurements. A search with twice the effort, from another seed, found a lower form, by over 0.02 J/m², in 0 of 40 bare films that keep their phase. The largest gain was 0.00 J/m², or 0% of their mean surface energy. The records give the forms so found, but a film with no such start may have missed as much."], "members": [{"member": "HfO2", "note": "Its faces have over 11 μC/cm² of uncancelled charge.", "r²SCAN+rVV10": 1.19, "r²SCAN": 1.19, "PBEsol": 1.08, "LDA": 1.08}, {"member": "ZrO2", "note": "Its faces have over 11 μC/cm² of uncancelled charge.", "r²SCAN+rVV10": 0.77, "r²SCAN": 0.78, "PBEsol": 0.71, "LDA": 0.71}, {"member": "Hf0.5Zr0.5O2", "note": "Its faces have over 11 μC/cm² of uncancelled charge.", "r²SCAN+rVV10": 0.88, "r²SCAN": 0.88, "PBEsol": 0.8, "LDA": 0.8}], "agreement": {"margin": 0.05, "all methods": {"on_each_member's_sign": {"agree": 3, "disagree": 0}, "on_each_pair's_order": {"agree": 3, "disagree": 0}}, "r²SCAN against r²SCAN+rVV10": {"on_each_member's_sign": {"agree": 3, "disagree": 0}, "on_each_pair's_order": {"agree": 3, "disagree": 0}, "mean_difference": 0.00333, "mean_absolute_difference_as_percent_of_the_mean_size": 0.4, "mean_absolute_difference_in_changes_between_members_as_percent_of_their_mean_size": 2.4}, "PBEsol against r²SCAN+rVV10": {"on_each_member's_sign": {"agree": 3, "disagree": 0}, "on_each_pair's_order": {"agree": 3, "disagree": 0}, "mean_difference": -0.0833, "mean_absolute_difference_as_percent_of_the_mean_size": 8.8, "mean_absolute_difference_in_changes_between_members_as_percent_of_their_mean_size": 11.9}, "LDA against r²SCAN+rVV10": {"on_each_member's_sign": {"agree": 3, "disagree": 0}, "on_each_pair's_order": {"agree": 3, "disagree": 0}, "mean_difference": -0.0833, "mean_absolute_difference_as_percent_of_the_mean_size": 8.8, "mean_absolute_difference_in_changes_between_members_as_percent_of_their_mean_size": 11.9}}}, {"quantity": "the polar shift in the film's middle, as a percentage of the crystal's", "methods_and_checks": ["Single points, in VASP unless another code is named, on r²SCAN+rVV10 structures that the learned potential PET-MAD searched, at 0 K with static nuclei. One-shot HSE06 is HSE06's energy and levels on r²SCAN+rVV10's orbitals, without self-consistency. It hasn't been checked against measurements. A search with twice the effort, from another seed, found a lower form, by over 0.02 J/m², in 0 of 40 bare films that keep their phase. The largest gain was 0.00 J/m², or 0% of their mean surface energy. The records give the forms so found, but a film with no such start may have missed as much."], "members": [{"member": "HfO2", "note": "Its faces have over 11 μC/cm² of uncancelled charge.", "r²SCAN+rVV10": 76.0}, {"member": "ZrO2", "note": "Its faces have over 11 μC/cm² of uncancelled charge.", "r²SCAN+rVV10": 74.0}, {"member": "Hf0.5Zr0.5O2", "note": "Its faces have over 11 μC/cm² of uncancelled charge.", "r²SCAN+rVV10": 77.0}]}]}